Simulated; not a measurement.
{"formula": "C10H18I2O4Sn", "space_group": "C2/c", "property": "refractive index and optical absorption", "method": {"name": "r²SCAN+rVV10 by independent particles, moved to HSE06's gap, without excitons, local fields, phonons or spin–orbit coupling", "program": "dft", "known_error": "In our tests on three crystals of molecules or rare-gas atoms the refractive index was 6 to 9% too high, partly because their relaxed cells are denser than the measured ones."}, "notes": ["If p, d or f levels of I form a band edge, spin–orbit coupling mixes them, which can brighten a weak or forbidden transition, though not one that parity forbids, and can shrink the spread between polarisations.", "The onsets rest on HSE06's gap, which is too narrow in such crystals, and leave out excitons, which lower a real edge and so take back much of that error, or reverse it. In our two tests, that gap lay 0.3 and 0.4 eV above the measured edge of absorption.", "The remaining notes are on the crystal's structure and ground state.", "In a crystal of molecules, the gap in r²SCAN+rVV10 was typically 35 to 45% narrower than by G₀W₀ in our tests.", "With spin–orbit coupling a gap in r²SCAN+rVV10 is usually too narrow, so it needn't be nearer the real one than the gap without."], "caution": "Some of these results are doubtful; see the notes after them.", "structure": {"cell": {"a": 20.753, "b": 9.075, "c": 9.516, "beta": 115.86}, "sites": [["Sn", "4e", 0, 0.2061, 0.25], ["H", "8f", 0.0165, 0.1507, 0.5413], ["H", "8f", 0.0511, 0.3264, 0.5301], ["H", "8f", 0.0582, 0.3892, 0.9395], ["H", "8f", 0.1035, 0.237, 0.0516], ["H", "8f", 0.1435, 0.337, 0.8333], ["H", "8f", 0.2022, 0.2338, 0.6743], ["H", "8f", 0.2139, 0.4679, 0.9188], ["H", "8f", 0.2267, 0.1367, 0.2401], ["H", "8f", 0.2394, 0.2765, 0.1247], ["C", "8f", 0.0049, 0.2535, 0.4758], ["C", "8f", 0.0643, 0.3229, 0.0407], ["C", "8f", 0.0987, 0.4173, 0.1836], ["C", "8f", 0.1849, 0.3985, 0.8166], ["C", "8f", 0.2331, 0.2994, 0.7784], ["O", "8f", 0.082, 0.4128, 0.2928], ["O", "8f", 0.149, 0.4959, 0.6822], ["I", "8f", 0.119, 0.0111, 0.3565]], "relaxed_in": "r²SCAN+rVV10", "starting_structure": "a measured one from the Crystallography Open Database"}, "values": {"refractive_index_at_long_wavelengths": 1.73, "electronic_permittivity": 2.99, "refractive_index_at_589_nm": 1.76, "refractive_index_at_589_nm_by_polarisation": {"nearly perpendicular to the ab plane": 1.75, "along b": 1.75, "at 6° from a": 1.8}, "birefringence_at_long_wavelengths": 0.046, "birefringence_at_589_nm": 0.05, "abbe_number": 30, "onset_of_direct_absorption_at_1_per_μm_eV": 4.74, "onset_above_band_gap_eV": 0.01, "onset_of_direct_absorption_at_10_per_μm_eV": 5.06, "direct_absorption_at_589_nm_per_μm": 0, "efficiency_of_an_ideal_solar_cell_0.5_μm_thick_by_direct_absorption_percent": 0.0}, "ground_state": {"method": "r²SCAN+rVV10", "program": "dft", "energy_above_hull_meV_per_atom": 130, "magnetic_order": "none"}, "notes_on_the_results": {"notes": ["Every transition is moved up by 0.70 eV, which makes the least direct gap 4.73 eV, as in HSE06. That is also its band gap.", "The transition across r²SCAN+rVV10's least direct gap, at Γ, is weak: its Kane energy 2|p|²/m is 0.41 eV, as a mean over polarisations. The first transition at that point whose mean Kane energy is 1 eV or more lies 0.58 eV higher.", "Some polarisation reaches 1 per μm at 4.73 eV, and at 5.03 eV all of them do, a spread of 0.30 eV. The first polarisation lies at 4° from c and the last along b, 90° apart.", "Up to 12 eV, the mean ε₂, smoothed by 0.1 eV, has 6 peaks, of which the lowest in energy and the most prominent are 1.5 at 5.3 eV, 3.6 at 6.6 eV, 3.7 at 7.6 eV and 3.6 at 8.5 eV.", "Spin–orbit coupling, which is left out, narrows the least direct gap by 0.17 eV, and may move the onsets by as much."]}, "run_times": {"this_property": ["HSE06 single point with band energies (70 atoms, 9 k-points, bands at 7 k-points): 55 s on 32 vCPUs (Intel Xeon).", "r²SCAN+rVV10 single point with independent-particle optics (70 atoms, 3×3×3 k-mesh, 314 bands, k·p interpolation between the k-points): 54 s on 16 vCPUs (AMD EPYC).", "r²SCAN+rVV10 single point with independent-particle optics (70 atoms, 3×3×3 k-mesh, 1 k-point for the optics, 111 empty bands): 25 s on 16 vCPUs (AMD EPYC).", "Together these used 50 vCPU-minutes."]}}